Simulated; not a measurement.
{"formula": "MnPdPtIn", "space_group": "I-4m2", "property": "plasma frequency and Fermi velocity", "method": {"name": "r²SCAN", "program": "The DFT code and BoltzTraP2 26.3.1", "known_error": "In our tests on 28 metals, its plasma frequencies missed the measured ones by 13% in the median and were mostly too high, most of all in the magnets Fe and FeSn, at 1.7 and 2.6 times the measured."}, "notes": ["BoltzTraP2 interpolated the bands from 520 irreducible k-points. The sums over the Fermi surface are at 300 K, without spin–orbit coupling. The plasma frequency is Drude's, unscreened. All electrons are taken to have one mean free path λ, which isn't calculated. Correlations that make electrons heavier are left out.", "These are the figures of the magnetic order that is given, and can change much with that order.", "The remaining notes are on the crystal's structure and ground state.", "r²SCAN can give a metal moments that are too large, or that the real one lacks, and can choose the wrong order."], "caution": "The crystal's structure or ground state is in some doubt; see the notes after the results.", "structure": {"cell": {"a": 4.66, "c": 5.991}, "sites": [["Mn", "2a", 0, 0, 0], ["Pd", "2c", 0, 0.5, 0.25], ["Pt", "2d", 0, 0.5, 0.75], ["In", "2b", 0, 0, 0.5]], "relaxed_in": "r²SCAN", "starting_structure": "a calculated one from the Alexandria database"}, "values": {"plasma_frequency_eV": 4.55, "rms_fermi_velocity_1e5_m_per_s": 5.89, "resistivity_times_mean_free_path_1e-16_ohm_m2": 15.3, "lowest_plasma_frequency_eV": 3.43, "highest_plasma_frequency_eV": 5.01, "resistivity_times_mean_free_path_along_best_axis_1e-16_ohm_m2": 13.3, "resistivity_times_mean_free_path_along_worst_axis_1e-16_ohm_m2": 22.2}, "ground_state": {"method": "r²SCAN", "program": "dft", "energy_above_hull_meV_per_atom": 59, "magnetic_order": "antiferromagnetic"}, "notes_on_the_results": {"notes": ["The plasma frequency is 5.01 eV in the ab plane and 3.43 along c, with a root mean square of 4.55. On their own k-mesh, these sums have 0.37 states per eV and atom at the Fermi level.", "The resistivity times λ is 13.3 × 10⁻¹⁶ Ω m² in the ab plane and 22.2 along c, with a harmonic mean of 15.3.", "The remaining notes are on the crystal's structure and ground state.", "The crystal's relaxation began in space group F-43m with 4 atoms in the primitive cell, and didn't keep that symmetry.", "A non-collinear magnetic order, of which none was calculated, is likely to be lower."]}, "run_times": {"this_property": ["r²SCAN single point with band energies, 8 runs (16 atoms, 864 k-points, spin-polarised): from 51 s (bands at 38 k-points) to 3.0 min (bands at 320 k-points) on 16 vCPUs (AMD EPYC), summing to 13 min.", "BoltzTraP2, band interpolation and Boltzmann transport, 4 runs (16 atoms): from 8 s (14 bands, 38 irreducible k-points) to 13 s (16 bands, 520 irreducible k-points) on 4 vCPUs (AMD EPYC), summing to 45 s.", "Together these used 3.5 vCPU-hours."]}}